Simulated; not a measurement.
{"step": "MoO(NH)* → Mo(NH)* + O*", "face": "β-Mo₂N(001)", "about": "Part of a network of reactions for the thermal atomic layer deposition of Mo2N on itself. The slab was cut from the crystal at rev-vdW-DF2's lattice (a = 4.244, c = 7.987 Å), and is 10.3 Å thick, with its lowest 67% of atoms held and Mo and N outermost. In rev-vdW-DF2 it had the lowest surface energy of 12 endings with the film's own formula, of 8 low-index faces that aren't polar, each in its smallest cell. In rev-vdW-DF2's tests of this slab with Cl, CO and an adatom, a finer k-mesh than the energies' moved an energy of adsorption by up to 0.03 eV (1.3%), a wider cell (where the site was the same) by 0.01 eV (0.4%), and more held layers by 0.01 eV (0.6%), where the percentages are of those energies' mean size. In rev-vdW-DF2 3.5% of the bulk crystal's phonon modes are imaginary, down to 125i cm⁻¹, so it may distort, though this slab didn't. By that functional's static energies this ending would take up more N wherever the film is stable, so a lone fragment here binds to a face that would probably be partly covered. Vibrations are taken on a rigid slab, so by the reduced mass the stretch of a bond to one of its N, other than H's, can be a quarter or more too low. The film is taken to be this form of the crystal, though it may grow in another, or be amorphous.", "method": "Plane-wave PAW DFT in our DFT code. rev-vdW-DF2 made the structures and vibrations, from starts that learned potentials proposed, and r²SCAN+rVV10, optB88-vdW and RPBE are single points on those structures. optB88-vdW is close kin to rev-vdW-DF2, so their agreement shows little, and RPBE has no dispersion, so it binds large fragments too weakly. A star marks what is adsorbed. Each fragment is alone in its cell on a clean face, where a film that grows is crowded and rough. Energies are electronic, with no zero-point energy unless they say so. The slab is Mo72N36, with its lowest 72 atoms held, in a cell of 1.08 nm² by 25 Å, with a dipole correction. Its k-mesh is 2×2 shifted for structures and 3×3 shifted for energies, which are extrapolated from a Gaussian smearing of 0.2 eV. Each energy had a search for lower electronic states. rev-vdW-DF2's also tested for a magnet, and the other methods have spin only where it found one. Wavenumbers are with the slab held still, so by the reduced mass the stretch of a bond to one of its atoms is too low, by up to about half where that atom is much the lighter. Reactants and products are each at their lowest found, and apart, from runs that aren't among those timed here. Atoms count as bonded within 1.22 times the sum of their covalent radii plus 0.1 Å, and hollows of different stacking aren't told apart.", "search": "The learned potential PET-MAD began 18 scans and 40 guesses with the bonds half made, and refined the lowest, which it also tried at 24 other places. Another learned potential climbed from 32 copies of the lowest tops. DFT tried 5 of the lowest paths, and a lower one may exist. Moves between sites and conformers are taken to be faster than the step. One calculator jumped between all these structures, which is the likely cause of any warning on its trajectory's energy.", "known_errors": ["Against 15 barriers of small molecules on Ru, Rh, Ir and NiAl, derived from measurements (three are those of functionals that match molecular beams, one of them RPBE), the mean absolute error was 0.41 eV (46% of the mean size) in rev-vdW-DF2, 0.50 (55%) in r²SCAN+rVV10, 0.35 (39%) in optB88-vdW and 0.16 (18%) in RPBE. On average rev-vdW-DF2 put the 7 from the gas 0.56 eV (77%) too low, the 5 splittings on the surface 0.29 eV (31%) too low and the 3 recombinations 0.28 eV (22%) too high. In rev-vdW-DF2, 29 differences between them of over 0.2 eV (0.87 on average) were 58% off, and 86% had the right sign. So rev-vdW-DF2 missed our pass mark (0.2 eV and 25%, with differences under 50% off and 85% right in sign). RPBE met it. Trends between faces are barely tested. No measured case had a halogen, a precursor or a large ligand, or was on Mo or a silicide.", "In all 26 whole reactions that were checked against tabulated enthalpies (of metal halides, carbonyls and RuO₄), all four methods put the way from the gaseous precursor to the film too far uphill, by a mean 1.6 to 1.9 eV a molecule (47% to 57% of the mean size). Their spread doesn't show this error, and how it's shared among the steps is unknown.", "A random 162 steps were searched again on PET-MAD alone, about three times as hard and from another seed. In rev-vdW-DF2 its top was over 0.1 eV lower (about 14% of a typical barrier) in 24, and that much higher in 11. Only 10 of the lower ones were converged saddles that lead to the products, and those were at most 0.5 eV lower.", "As a test of the program alone, VASP made r²SCAN+rVV10 single points on the same structures for 1099 steps of smaller fragments without spin. Its barriers differed from our DFT code's by a mean 0.004 eV (0.6% of their mean size), and by at most 0.03."], "outcome": "The top is a saddle that was converged on DFT's forces, with a negative curvature along its mode. DFT relaxations from its two sides gave the structures before and after it. Those could stop at 0.05 eV/Å, so either may be a shelf and no true minimum.", "top_above_the_reactants_eV": {"rev-vdW-DF2": 2.12, "r²SCAN+rVV10": 2.2, "optB88-vdW": 2.06, "RPBE": 2.33, "range": "0.27 eV, 12% of their mean size (0.14 eV without RPBE)"}, "reaction_energy_eV": {"rev-vdW-DF2": 1.6, "r²SCAN+rVV10": 1.76, "optB88-vdW": 1.59, "RPBE": 1.76, "range": "0.17 eV, 10% of their mean size (0.17 eV without RPBE)", "signs": "agree"}, "rates": {"about": "By transition-state theory, at kT/h over the highest in free energy of the top and the two sides, with no tunnelling, diffusion or count of equivalent paths. Where two fragments meet, a constant is per site, and is to be multiplied by both coverages. The adsorbate's atoms vibrate harmonically on a rigid slab, with imaginary modes and those under 50 cm⁻¹ raised to that, which understates the entropy of what is loosely bound.", "°C": [200, 300, 400], "forward": {"rev-vdW-DF2_zero_point_change_to_the_top_eV": -0.04, "rev-vdW-DF2_prefactor_over_the_top_at_300_°C_per_s": "8.4e+12", "log10_rate_constant_per_s": {"rev-vdW-DF2": [-9.2, -5.3, -2.6], "r²SCAN+rVV10": [-10.1, -6.0, -3.2], "optB88-vdW": [-8.6, -4.8, -2.1], "RPBE": [-11.5, -7.2, -4.1], "range": [2.9, 2.4, 2.0], "range_without_RPBE": [1.5, 1.2, 1.1]}}, "backward": {"rev-vdW-DF2_zero_point_change_to_the_top_eV": 0.0, "rev-vdW-DF2_prefactor_over_the_top_at_300_°C_per_s": "2.5e+12", "log10_rate_constant_per_s": {"rev-vdW-DF2": [6.9, 7.8, 8.5], "r²SCAN+rVV10": [7.7, 8.5, 9.1], "optB88-vdW": [7.3, 8.2, 8.8], "RPBE": [6.3, 7.4, 8.1], "range": [1.4, 1.1, 1.0], "range_without_RPBE": [0.8, 0.7, 0.6]}}}, "in_rev-vdW-DF2": {"apart": {"MoO(NH)*": "Mo to 4 Mo; N to 1 Mo; O to 1 Mo", "Mo(NH)*": "Mo to 4 Mo; N to 1 Mo", "O*": "O to 3 Mo"}, "along_the_path": {"before": {"eV_against_the_top_on_the_structures_mesh": -2.11, "parting_Mo1–O4_Å": 1.86, "bonded": "Mo to 4 Mo; N to 1 Mo; O to 1 Mo"}, "top": {"eV_against_the_top_on_the_structures_mesh": 0.0, "parting_Mo1–O4_Å": 2.62, "bonded": "Mo to 4 Mo; N to 2 Mo; O to 2 Mo"}, "after": {"eV_against_the_top_on_the_structures_mesh": -0.33, "parting_Mo1–O4_Å": 3.52, "bonded": "Mo to 5 Mo and 1 N; N to 2 Mo; O to 3 Mo"}}, "at_the_top": {"bonds_to_the_slab_Å": {"Mo1–Mo(s)": [2.33, 2.52, 3.05, 3.25], "N2–Mo(s)": [2.15, 2.34], "O4–Mo(s)": [2.0, 2.1]}, "own_bonds_Å": {"Mo1–N2": 1.93, "N2–H3": 1.03}, "bader_charge_e": -1.25, "bader_charges_e": {"Mo1": 0.69, "N2": -1.26, "H3": 0.37, "O4": -1.05}, "work_function_eV": {"clean": 4.15, "with_it": 3.98}, "d_band_centre_of_the_bonded_atoms_when_clean_eV": -0.31, "largest_move_of_a_slab_atom_Å": 0.35, "wavenumbers_cm-1": "20 120 146 195 215 229 406 483 560 629 702 3355", "structure_Å": "Mo1 0.00 0.00 1.45; N2 -0.05 -1.93 1.54; H3 -0.18 -2.58 2.32; O4 1.64 2.03 1.22; Mo(s) -1.57 -2.33 -0.19; Mo(s) 1.37 0.64 -0.32; Mo(s) -1.81 0.51 -0.23; Mo(s) 1.18 -2.28 -0.19; Mo(s) 1.40 3.45 -0.16"}}, "doubts": ["Some of these results are doubtful; see the notes after them."], "notes_on_the_results": {"doubts": ["Mo(NH)* had the program's warning on its electronic state: density in vacuum.", "On a rigid slab the saddle has no imaginary mode, so its lowest one is left out of the rates."]}, "run_times": ["a search for a fragment's poses with the learned potential PET-MAD (112 atoms): 1,291 s on 16 vCPUs (AMD EPYC).", "a search for a step's saddles with the learned potential PET-MAD (112 atoms): 951 s on 16 vCPUs (Intel Xeon).", "rev-vdW-DF2 search for a saddle and its ends in our DFT code, with the learned potential PET-MAD choosing the steps, 2 runs (112 atoms): 890 to 5,201 s each on 16 vCPUs (AMD EPYC).", "rev-vdW-DF2 relaxation of a slab in our DFT code (108 atoms): 56 s on 16 vCPUs (AMD EPYC).", "rev-vdW-DF2 single point on a slab in our DFT code, with a search for lower electronic states, 3 runs (108 to 112 atoms): 35 to 473 s each on 16 vCPUs (AMD EPYC, Intel Xeon).", "r²SCAN+rVV10 single point on a slab in our DFT code, with a search for lower electronic states, 2 runs (108 to 112 atoms): 332 to 367 s each on 16 vCPUs (Intel Xeon).", "optB88-vdW single point on a slab in our DFT code, with a search for lower electronic states, 2 runs (108 to 112 atoms): 67 to 247 s each on 16 vCPUs (AMD EPYC, Intel Xeon).", "RPBE single point on a slab in our DFT code, with a search for lower electronic states, 2 runs (108 to 112 atoms): 73 to 180 s each on 16 vCPUs (AMD EPYC, Intel Xeon).", "searches for saddles and their ends with a learned potential, and not DFT (112 atoms): 25 s on one shared H100.", "rev-vdW-DF2 force constants of an adsorbate by finite differences in our DFT code (112 atoms): 908 s on 16 vCPUs (Intel Xeon)."]}